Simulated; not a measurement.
{"property": "core-level binding energies and their shifts (XPS)", "surface": "α-cristobalite SiO₂(101) with 2.4 OSiMe₃ and 2.4 OH per nm²", "species": "CH2 (methylene), after a reaction on the surface. It has become C2H5 (with CH3 from the slab, bonded to the surface's Si). Within the slab 1 Si–C bond opened.", "structure_from": "r²SCAN+rVV10 in our DFT code relaxed it, after a search with a learned potential. That search was for the whole adsorbate and met this product on the way, so other products may lie lower, and the barrier to it wasn't calculated. In that functional it lies at -4.23 eV from the clean slab and the free adsorbate.", "series": ["Core levels of the products of the adsorption of CHx on α-cristobalite SiO₂(101) with 2.4 OSiMe₃ and 2.4 OH per nm², changing the number of H", "Core levels of the products of the adsorption of CH2 on the metals, nitrides and oxides that meet in selective deposition, changing the surface"], "slab": "The slab was cut from the bulk crystal, with two sheets of tetrahedra. Its lowest layers are held at the bulk's places, and their cut bonds are capped with H. Its top was annealed with the learned potential PET-MAD-S 1.6, and r²SCAN+rVV10 then chose among several forms. SiMe₃ took the place of H in half of the silanols. Here its cell has 64 O, 36 Si, 50 H and 13 C in all, on 1.63 nm², which makes 0.61 of the added species per nm². The groups are crowded, and this is one of several ways to place them.", "definition": "A binding energy is the energy that takes one electron out of that atom's core shell, with the other electrons relaxed and the nuclei held, as in the main line of an X-ray photoelectron spectrum (XPS). It counts from the clean face's vacuum level, with the substrate's own lines held where they are on the clean face, as spectra are aligned in practice. A measured spectrum counts from the sample's Fermi level, and so lies several eV lower, so it's the distances between the lines here, the substrate's included, that compare with one. A shift is this line less the other, so that a positive one is a higher binding energy. Its initial-state part is the change in the depth of the shell's Kohn–Sham level without a hole, and its final-state part is the rest, which is negative where the hole is better screened. Satellites, multiplets and vibrations are left out.", "method": "Plane-wave PAW DFT in VASP 6.6.1, in r²SCAN, HSE06 and PBEsol, all on that one structure, with a cutoff of 450 eV, real-space projectors, Gaussian smearing of 0.05 eV, the Γ point, and the Coulomb kernel cut off across the vacuum. The PAW files are O, Si_GW, H and C. Each energy is the difference of two self-consistent total energies, with and without the hole (ΔSCF). The hole is spherical and has no spin, and the rest of the core is frozen. The runs have no spin. The electron leaves the slab. Our own classical correction turns the thin slab, with a hole in every cell, into a thick solid with one hole. It treats the hole as a charge in a layered dielectric (after Komsa and Pasquarello, Phys. Rev. Lett. 110, 095505, 2013), whose permittivity is the slab's own answer to a field in r²SCAN. With a hole the bands' fillings are held, with few or no empty bands, so VASP's warnings of too few bands and of their order are expected. The energy is minimised until a step gains under 3 meV, or for at most 16 steps (twice, if those still gain over 30), in PBEsol from the ground state's orbitals, and then in each other functional from the last one's. That aims at the state which grows out of the ground state, though where the hole pulls an empty level down, electrons can drift into it. Charges are Bader's, from critic2, and count the hole's own. They're only a rough guide to a shift, since a hole makes its atom's basin swell, and the border between two atoms of one element moves easily. So a species' gain of Bader electrons overstates what the hole draws from the slab, most of all where its atom is bonded to the surface. A bond here is a distance within about 0.4 Å of the sum of two covalent radii.", "scale": "The calculation gives only differences, so each functional is made to match one measured line of each element, which no shift depends on: C 1s at 290.84 eV in CH4 gas (as given by Wang and Chong, 2025); Si 2p3/2 at 107.1 eV in SiH4 gas (our estimate from the 107.3 eV that Ozaki et al., 2016 give for Si 2p, which we take for the doublet's centre); O 1s at 539.9 eV in H2O gas (as given by Ozaki et al., 2016).", "known_errors": "Our lab check was on OH, water and small molecules on oxides, half of them on TiO₂. r²SCAN missed 14 measured shifts between two lines of one element in one sample by 0.30 eV on average, or 11% of their mean size (HSE06 by 0.31 eV and PBEsol by 0.29 eV), and by 1.1 at most, and had the right sign in 14 of the 14 of 0.2 eV or more. It missed 4 distances between lines of unlike elements by 0.34 eV on average, or 0.16% (HSE06 by 0.26 eV and PBEsol by 0.53 eV), and by 0.5 at most. That met our own marks. It had no case like this one, with such a species on this sort of substrate, so these values' errors may be larger. On the molecules by which we chose the PAW files, r²SCAN's shifts differed on average from those of all-electron PySCF, whose whole core relaxes, by 0.05 eV for C (1%; 10 molecules; 0.03 eV in the final-state part alone), 0.18 eV for Si (7%; 6 molecules; 0.11 eV in the final-state part alone) and 0.03 eV for O (2%; 8 molecules; 0.05 eV in the final-state part alone). In tests on a few insulators and semiconductors, a line moved by 0.03 eV on average and 0.16 at most with the holes twice as far apart, at the same coverage (21 holes, in PBEsol); by 0.03 eV on average and 0.10 at most with a thicker slab (9 holes, in PBEsol); by 0.01 eV on average and 0.08 at most with a finer k-mesh (15 holes, in PBEsol); by 0.03 eV on average and 0.13 at most with a cutoff of 600 eV and exact projectors (9 holes, in r²SCAN). Between our thin slabs of one compound, the distance of the substrate's own lines from each other varies by up to about 0.4 eV (0.7 in SrTiO₃). No shift of a surface species from a free molecule was checked against measurements, and such a one also has the error of the face's vacuum level. The lines are for this coverage, and include the field of the species in the other cells. In three PBEsol tests outside metals, a quarter of the coverage moved a line by 0.14 to 0.37 eV, or 14 to 27% of the species' change to the vacuum level. A line also depends on its structure: bonds 0.02 Å shorter moved one molecule's Hf 4f by 0.22 eV.", "substrate": {"about": "Its own lines are of a hole on one atom near the clean slab's middle, which is only 7 Å under its outermost atoms, moved by their initial-state shifts to the mean of that element's atoms there.", "binding_energy_eV": {"Si 2p3/2": {"r²SCAN": 107.84, "HSE06": 107.87, "PBEsol": 107.58}, "O 1s": {"r²SCAN": 537.27, "HSE06": 537.23, "PBEsol": 537.22}}, "electronic_permittivity_in_the_slab's_middle_in_r²SCAN": 2.2, "change_of_the_vacuum_level_from_the_clean_face's_in_r²SCAN_eV": 0.01}, "lines": [{"line": "C 1s", "atom": "C1", "which_is": "C in CH2, bonded to 2 H, and to C and Si of the surface", "atoms_like_it_with_itself": 1, "bond_lengths_ang": {"H": [1.1, 1.1], "surface C": [1.53], "surface Si": [1.89]}, "height_over_the_clean_face's_outermost_heavy_atom_ang": -1.2, "binding_energy_eV": {"r²SCAN": 288.81, "HSE06": 288.85, "PBEsol": 288.86}, "shifts": [{"from": "free CH4's C bonded to 4 H", "eV": {"r²SCAN": -2.03, "HSE06": -2.0, "PBEsol": -1.98}, "initial-state_part_in_r²SCAN_eV": -0.17, "final-state_part_in_r²SCAN_eV": -1.86}], "in_r²SCAN": {"bader_charge_without_and_with_the_hole_e": [-0.66, -1.35], "species'_gain_of_bader_electrons_with_the_hole": 0.73, "correction_for_the_hole's_images_already_included_eV": 2.19}}, {"line": "Si 2p3/2", "atom": "Si2", "which_is": "surface Si bonded to O and 2 C, and to C of the species", "atoms_like_it_with_itself": 1, "bond_lengths_ang": {"O": [1.68], "C": [1.86, 1.86], "species C": [1.89]}, "height_over_the_clean_face's_outermost_heavy_atom_ang": -1.4, "binding_energy_eV": {"r²SCAN": 105.57, "HSE06": 105.59, "PBEsol": 105.51}, "shifts": [{"from": "the substrate's own line", "eV": {"r²SCAN": -2.27, "HSE06": -2.28, "PBEsol": -2.07}, "initial-state_part_in_r²SCAN_eV": -1.9, "final-state_part_in_r²SCAN_eV": -0.37}], "in_r²SCAN": {"bader_charge_without_and_with_the_hole_e": [2.89, 2.11], "correction_for_the_hole's_images_already_included_eV": 2.18}}, {"line": "C 1s", "atom": "C3", "which_is": "surface C bonded to 3 H, and to C of the species", "atoms_like_it_with_itself": 1, "bond_lengths_ang": {"H": [1.09, 1.09, 1.09], "species C": [1.53]}, "height_over_the_clean_face's_outermost_heavy_atom_ang": -1.0, "binding_energy_eV": {"r²SCAN": 289.41, "HSE06": 289.41, "PBEsol": 289.38}, "in_r²SCAN": {"bader_charge_without_and_with_the_hole_e": [0.01, -1.08], "correction_for_the_hole's_images_already_included_eV": 2.2}}], "agreement_of_the_functionals": {"shifts_whose_sign_they_agree_on": 2, "shifts_whose_sign_they_disagree_on": 0, "their_mean_span": "0.13 eV, or 6% of the shifts' mean size"}, "clean_face's_top_atoms'_binding_energies_in_r²SCAN_eV": ["C bonded to 3 H and Si, 0.0 Å deep: 289.00", "Si bonded to O and 3 C, 1.4 Å deep: 105.70", "Si bonded to 4 O, 4.9 Å deep: 107.86", "C bonded to 3 H and Si, 0.8 Å deep: 288.84", "C bonded to 3 H and Si, 1.9 Å deep: 288.60", "Si bonded to 4 O, 4.3 Å deep: 107.73"], "structure": {"about": "In Å, with z along the outward normal. The atoms with lines are numbered, and the rest of the species and the slab's nearest atoms follow.", "cell_ang": [[12.857, 0.0, 0.0], [-2.052, 12.692, 0.0], [0.0, 0.0, 23.0]], "atoms": ["C1 0.00 0.00 0.00", "Si2 -1.87 -0.10 -0.26", "C3 0.55 1.43 0.12", "H 0.50 -0.52 -0.83", "H 0.27 -0.56 0.90", "H 0.34 2.01 -0.78", "H 0.09 1.97 0.95", "H 1.63 1.43 0.28", "O -2.24 -1.11 -1.54", "C -2.53 1.59 -0.69", "C -2.72 -0.82 1.24", "H -0.39 -2.67 0.64", "H -3.58 1.53 -0.98", "H -2.24 -1.75 1.56", "H -2.68 -0.12 2.08", "H -3.77 -1.03 1.03", "H -1.98 2.03 -1.52", "H -2.45 2.28 0.16", "O -0.71 0.08 -3.22", "Si -2.07 -0.79 -3.10", "H -1.01 -3.07 -0.95", "H 2.60 2.13 -2.04", "C -0.72 -3.49 0.01", "H -4.55 1.20 1.18", "H 2.21 4.15 1.07", "O 3.04 1.29 -2.18", "H 2.32 -3.44 1.10"]}, "run_times": ["the ground state of a slab in VASP, in PBEsol and then r²SCAN and then HSE06, with its answer to a field (163 atoms): 1,999 s on 16 vCPUs (AMD EPYC).", "a core hole of a slab in VASP, in PBEsol and then r²SCAN and then HSE06, 3 runs (163 atoms): 770 to 1,224 s each on 16 vCPUs (AMD EPYC)."]}